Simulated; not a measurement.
{"formula": "Sr2AuIn2", "space_group": "Amm2", "property": "relaxed structure and formation energy", "method": {"name": "r²SCAN", "program": "dft", "known_error": "On alloys and other crystals with few anions or none in our tests, it missed measured formation enthalpies by 0.05 eV per atom and volumes by 1.5% on average. Its competing phases and elements may have used any of our builds. Put on one zero, their energies agreed within 0.13 meV per atom in nine of ten, but about one magnetic run in fifty ended in another state."}, "notes": ["A learned potential took the relaxation's first steps, and DFT finished it. No distortion of lower symmetry was looked for, except any that an order of spins or orbitals brings, so the crystal may be unstable against one.", "The values with spin–orbit coupling rest on a further run, with no atom moved. All the others leave it out.", "The hull is built from a list of measured and predicted phases of these elements, in the same method. Most of those were relaxed by a learned potential and then loosely by DFT, which in a few left the potential's cell as it was.", "In our tests the cohesive energies of 22 transition metals missed by 0.4 eV per atom on average, and a compound carries its elements' errors in proportion.", "The states at the Fermi level are averaged over about 0.1 eV.", "A label such as Sr1 counts that element's sites, in the structure's order.", "The formation energy is relative to fcc Sr (ferromagnetic in r²SCAN, unlike the real metal; the moments lower that metal by about 8 meV per Sr atom), fcc Au and tetragonal In.", "Our list of phases has no other structure of this formula, so none was compared."], "values": {"formation_energy_eV_per_atom": -0.623, "energy_above_hull_meV_per_atom": 78, "cohesive_energy_eV_per_atom": 2.99, "band_gap_eV": 0.0, "states_at_fermi_level_per_eV_per_atom": 0.45, "unenhanced_sommerfeld_coefficient_mJ_per_K2_per_mol_of_atoms": 1.06, "density_g_per_cm3": 6.71, "volume_Å3_per_atom": 29.8, "magnetic_order": "none", "formation_energy_with_spin_orbit_eV_per_atom": -0.629, "band_gap_with_spin_orbit_eV": 0.0, "states_at_fermi_level_with_spin_orbit_per_eV_per_atom": 0.45, "dimensions_of_bonding": 3, "is_polar": true, "nearest_neighbours_Å": {"Au–In": 2.85, "Sr–Au": 3.35}, "neighbours": {"Sr1": "4 Au at 3.36 Å, 6 In (2 at 3.37 and 4 at 3.63 Å) and 3 Sr (1 at 3.75 and 2 at 4.10 Å)", "Sr2": "2 Au at 3.35 Å, 8 In (4 at 3.36 and 4 at 3.72 Å) and 3 Sr (1 at 3.75 and 2 at 4.10 Å)", "Au": "3 In (2 at 2.85 and 1 at 2.95 Å) and 6 Sr (2 at 3.35 and 4 at 3.36 Å)", "In1": "1 Au at 2.95 Å, 1 In at 3.09 Å (Au–In–In 180°) and 8 Sr (4 at 3.63 and 4 at 3.72 Å)", "In2": "2 Au at 2.85 Å, 1 In at 3.09 Å and 6 Sr (4 at 3.36 and 2 at 3.37 Å)"}, "lowest_mixture_of_other_formulas": [{"formula": "SrIn2", "space_group": "P6_3/mmc", "share_of_atoms": 0.6, "formation_energy_eV_per_atom": -0.621, "structure_is_from": "the Materials Project"}, {"formula": "SrAu", "space_group": "P2_1/m", "share_of_atoms": 0.4, "formation_energy_eV_per_atom": -0.822, "structure_is_from": "the Materials Project"}], "energy_above_that_mixture_meV_per_atom": 78}, "structure": {"cell": {"a": 4.098, "b": 4.814, "c": 15.104}, "sites": [["Sr", "2a", 0, 0, 0], ["Sr", "2a", 0, 0, 0.2481], ["Au", "2b", 0.5, 0, 0.4237], ["In", "2b", 0.5, 0, 0.6188], ["In", "2b", 0.5, 0, 0.8233]], "relaxed_in": "r²SCAN", "before_relaxation": {"source": "a calculated one from the Alexandria database", "space_group": "Amm2", "cell": {"a": 4.055, "b": 4.873, "c": 15.298}, "sites": [["Sr", "2a", 0, 0, 0], ["Sr", "2a", 0, 0, 0.2463], ["Au", "2b", 0.5, 0, 0.4228], ["In", "2b", 0.5, 0, 0.6187], ["In", "2b", 0.5, 0, 0.8217]]}}, "notes_on_the_results": {"notes": ["No lower state came from starting with parallel or opposed spins."]}, "run_times": {"relaxation_and_ground_state": ["The learned potential PET-MAD, first guess at the structure, which DFT may not use (5 atoms): 16 s on 4 vCPUs (AMD EPYC).", "r²SCAN single point, 11 runs: from 11 s (5 atoms, 224 k-points, light settings) to 58 s (10 atoms, 120 k-points, spin-polarised, light settings) on 4 vCPUs (Intel Xeon), summing to 4.5 min.", "r²SCAN single point, 2 runs (10 atoms, spin-polarised, light settings): 11 s (120 k-points) and 20 s (144 k-points) on 16 vCPUs.", "r²SCAN relaxation (5 atoms, 280 k-points, 6 steps): 36 s on 4 vCPUs (Intel Xeon).", "r²SCAN single point with band energies (5 atoms, 320 k-points, bands at 261 k-points): 43 s on 4 vCPUs (Intel Xeon).", "r²SCAN single point with density of states (5 atoms, 140 k-points, 1,120-point k-mesh for the density of states): 24 s on 4 vCPUs (Intel Xeon).", "r²SCAN+SOC single point with density of states (5 atoms, 140 k-points, 1,120-point k-mesh for the density of states): 19 s on 16 vCPUs (AMD EPYC).", "Together these used 39 vCPU-minutes."]}}